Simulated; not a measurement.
{"formula": "Cu3ScTe4", "space_group": "P-43m", "property": "band gap", "method": {"name": "HSE06, without phonons or spin–orbit coupling", "program": "dft", "known_error": "In our tests HSE06 closed several narrow gaps, of up to 0.3 eV, and an optical one of 0.75 eV. A zero can also be false where the real crystal has a lower symmetry."}, "notes": ["The calculation keeps the crystal's symmetry, so it could miss a gap that needs orbitals or charges to order, or atoms to pair."], "structure": {"cell": {"a": 5.87}, "sites": [["Cu", "3c", 0, 0.5, 0.5], ["Sc", "1b", 0.5, 0.5, 0.5], ["Te", "4e", 0.2292, 0.2292, 0.2292]], "relaxed_in": "r²SCAN+rVV10", "starting_structure": "a calculated one from the Alexandria database"}, "values": {"band_gap_eV": 0.0, "band_gap_with_spin_orbit_eV": null}, "ground_state": {"method": "r²SCAN+rVV10", "program": "dft", "energy_above_hull_meV_per_atom": 116, "band_gap_eV": 0.0, "band_gap_with_spin_orbit_eV": 0.0, "magnetic_order": "none"}, "notes_on_the_results": {"notes": ["HSE06 with spin–orbit coupling wasn't run, since so plain a metal would have no gap with it either."]}, "run_times": {"this_property": ["HSE06 single point with band energies (8 atoms, 5×5×5 k-mesh, bands at 7 k-points): 37 s on 16 vCPUs (AMD EPYC).", "HSE06 single point (8 atoms, 5×5×5 k-mesh): 20 s on 16 vCPUs (AMD EPYC).", "Together these used 15 vCPU-minutes."]}}